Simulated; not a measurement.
{"formula": "Ag3ReCl2F6", "space_group": "C2/m", "property": "electric field gradients and quadrupole couplings", "method": {"name": "r²SCAN", "program": "dft", "known_error": "In our tests on 74 crystals, none a known magnet or with a U, 83 quadrupole couplings lay typically 10% from the measured ones, but small ones can be far off, and in four salts with nearly degenerate d orbitals Fe's Mössbauer splittings were mostly 1.6 to 3 times too large."}, "notes": ["The gradients are for atoms at rest. Vzz is the tensor's principal value of largest size. A coupling is the size of eQVzz/h, for the isotope's tabulated quadrupole moment Q (Stone, IAEA, INDC(NDS)-0833, 2021). A site's number counts its element's sites in the structure's order. The gradients are calculated with harder PAW data than usual, which can change the gradients at elements other than Re by about a tenth.", "Spin–orbit coupling is left out, which can move the gradients at and beside Re. In our tests it moved some heavy elements' by next to nothing, and Bi's in Bi₂Se₃ by over half.", "The gradients are those of the magnetic state, whose order, uneven filling of the orbitals or slight distortion can give a site a gradient or an asymmetry that the structure's symmetry forbids. Where it makes a site's atoms differ, the largest is given. An NQR line leaves out the hyperfine field of that order, which would split it.", "The remaining notes are on the crystal's structure and ground state.", "The magnetic orders were compared without spin–orbit coupling, which is strong on Re, and can change which is lowest.", "r²SCAN can choose the wrong magnetic order, or give one to a crystal that really has none."], "caution": "Some of these results are doubtful; see the notes after them.", "structure": {"cell": {"a": 13.47, "b": 7, "c": 4.514, "beta": 91.01}, "sites": [["Ag", "2a", 0, 0, 0], ["Ag", "4f", 0.25, 0.25, 0.5], ["Re", "2d", 0, 0.5, 0.5], ["Cl", "4i", 0.1789, 0, 0.1715], ["F", "4i", 0.3821, 0, 0.726], ["F", "8j", 0.0626, 0.3069, 0.7313]], "relaxed_in": "r²SCAN", "starting_structure": "a calculated one from the Alexandria database"}, "values": {"sites": {"Ag1": {"Vzz_1e21_V_per_m2": -11.0, "asymmetry": 0.62}, "Ag2": {"Vzz_1e21_V_per_m2": -13.1, "asymmetry": 0.29}, "Re": {"Vzz_1e21_V_per_m2": 30.2, "asymmetry": 0.21, "Vzz_axis": "at 50° to its shortest bond (to F)", "isotope": "187Re", "quadrupole_coupling_size_MHz": 1417, "highest_NQR_line_MHz": 422}, "Cl": {"Vzz_1e21_V_per_m2": 8.56, "asymmetry": 0.93, "isotope": "35Cl", "quadrupole_coupling_size_MHz": 16.9, "highest_NQR_line_MHz": 9.59}, "F1": {"Vzz_1e21_V_per_m2": 9.45, "asymmetry": 0.46}, "F2": {"Vzz_1e21_V_per_m2": 9.52, "asymmetry": 0.69}}}, "ground_state": {"method": "r²SCAN", "program": "dft", "energy_above_hull_meV_per_atom": 5, "magnetic_order": "antiferromagnetic"}, "notes_on_the_results": {"notes": ["By Löwdin's projections, Re's d orbitals hold 4.45 electrons, and dxy + dx²−y² − (dxz + dyz)/2 − dz² is +0.49, with z along the axis of Vzz. These counts move charge from anions to cations, so they compare only between sites with like neighbours, and to about 0.03 electron. A positive imbalance makes Vzz more positive, but uneven p orbitals, which aren't counted, often outweigh it.", "Where the asymmetry is near 1, Vzz's sign and axis say little.", "The remaining notes are on the crystal's structure and ground state.", "Without a U, the gap in r²SCAN of a compound with moments on an open d shell can be several times too narrow."]}, "run_times": {"this_property": ["r²SCAN single point with electric field gradients (24 atoms, 96 k-points, spin-polarised, 800 eV cutoff): 1.9 min on 16 vCPUs (Intel Xeon).", "r²SCAN single point (24 atoms, 96 k-points, spin-polarised): 52 s on 16 vCPUs (Intel Xeon).", "Together these used 44 vCPU-minutes."]}}